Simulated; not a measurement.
{"formula": "Sc2AgAl3", "space_group": "P-6m2", "property": "electric field gradients and quadrupole couplings", "method": {"name": "r²SCAN", "program": "dft", "known_error": "In our tests on 74 crystals, 83 quadrupole couplings of various elements lay typically 10% from the measured ones, and within 25% four times in five, though small ones can be far off."}, "notes": ["The gradients are for atoms at rest. Vzz is the tensor's principal value of largest size. A coupling is the size of eQVzz/h, for the isotope's tabulated quadrupole moment Q (Stone, IAEA, INDC(NDS)-0833, 2021). A site's number counts its element's sites in the structure's order."], "caution": "Some of these results are doubtful; see the notes after them.", "structure": {"cell": {"a": 4.505, "c": 6.306}, "sites": [["Sc", "2g", 0, 0, 0.2487], ["Ag", "1c", "1/3", "2/3", 0], ["Al", "1d", "1/3", "2/3", 0.5], ["Al", "1e", "2/3", "1/3", 0], ["Al", "1f", "2/3", "1/3", 0.5]], "relaxed_in": "r²SCAN", "starting_structure": "a calculated one, made by putting other elements into a structure from the Materials Project or the Crystallography Open Database and relaxing it with the learned potential PET-OMat"}, "values": {"sites": {"Sc": {"Vzz_1e21_V_per_m2": -2.73, "asymmetry": 0.0, "isotope": "45Sc", "quadrupole_coupling_size_MHz": 14.5, "highest_NQR_line_MHz": 3.11}, "Ag": {"Vzz_1e21_V_per_m2": 8.35, "asymmetry": 0.0}, "Al1": {"Vzz_1e21_V_per_m2": 2.68, "asymmetry": 0.0, "Vzz_axis": "along c", "isotope": "27Al", "quadrupole_coupling_size_MHz": 9.5, "highest_NQR_line_MHz": 2.85}, "Al2": {"Vzz_1e21_V_per_m2": 2.89, "asymmetry": 0.0, "Vzz_axis": "along c", "isotope": "27Al", "quadrupole_coupling_size_MHz": 10.2, "highest_NQR_line_MHz": 3.07}, "Al3": {"Vzz_1e21_V_per_m2": 1.5, "asymmetry": 0.0, "Vzz_axis": "along c", "isotope": "27Al", "quadrupole_coupling_size_MHz": 5.32, "highest_NQR_line_MHz": 1.59}}}, "ground_state": {"method": "r²SCAN", "program": "dft", "energy_above_hull_meV_per_atom": 40, "magnetic_order": "none"}, "notes_on_the_results": {"notes": ["By Löwdin's projections, Al1's p orbital along the axis of Vzz holds 0.85 electrons, and the two across it 0.83 each on average; Al2's p orbital along the axis of Vzz holds 0.73 electrons, and the two across it 0.99 each on average; Al3's p orbital along the axis of Vzz holds 0.80 electrons, and the two across it 0.83 each on average. These counts move charge from anions to cations, so they compare only between sites with like neighbours, and to about 0.03 electron. In our tests such counts followed large changes of a gradient, but not always those of about 10%.", "At Sc and Ag, a coarser mesh of k-points may change the gradient by up to a quarter, or by 0.04 × 10²¹ V/m² where it is small.", "The remaining notes are on the crystal's structure and ground state.", "The crystal's relaxation began in space group P3m1 with 6 atoms in the primitive cell, and ended within 0.03 Å of the higher symmetry of space group P-6m2.", "The crystal lies 40 meV per atom above another structure of this formula, one from our own calculations in space group P6_3/mmc."]}, "run_times": {"this_property": ["r²SCAN single point with electric field gradients (6 atoms, 3,888 k-points): 11 s on 16 vCPUs (AMD EPYC).", "r²SCAN single point with electric field gradients (6 atoms, 1,920 k-points): 20 s on 4 vCPUs (AMD EPYC).", "r²SCAN single point (6 atoms, 972 k-points): 15 s on 4 vCPUs (AMD EPYC).", "Together these used 5.3 vCPU-minutes."]}}